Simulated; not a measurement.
{"formula": "NbOBr3", "space_group": "P-42_1m", "property": "effective masses", "method": {"name": "r²SCAN+rVV10 without spin–orbit coupling or phonons, as the bare bands' conductivity masses, averaged over each edge's carriers at 300 K", "program": "The DFT code and BoltzTraP2 26.3.1"}, "notes": ["A carrier's mass is the harmonic mean over directions.", "The distance to the next band is the least at one k-point, among the states within 0.1 eV of the edge.", "Values are capped at 50 mₑ. A heavier mass is only rough, and the interpolation's noise can make it far too light.", "The remaining notes are on the crystal's structure and ground state.", "The gap of a halide in r²SCAN+rVV10 is typically 25 to 35% too narrow, by our tests."], "caution": "Some of these results are doubtful; see the notes after them.", "values": {"electron_mass_mₑ": 5.7, "electron_masses_by_direction_mₑ": {"in the ab plane": 4.9, "along c": 8.7}, "electron_density_of_states_mass_mₑ": 5.8, "effective_density_of_conduction_states_at_300_K_per_cm3": 3.5e+20, "conduction_bottom_at": "Γ", "distance_to_the_next_conduction_band_eV": 0.0, "hole_mass_mₑ": 2.4, "hole_masses_by_direction_mₑ": {"in the ab plane": "over 50", "along c": 0.83}, "hole_density_of_states_mass_mₑ": 6.1, "effective_density_of_valence_states_at_300_K_per_cm3": 3.7e+20, "valence_top_at": "Γ", "distance_to_the_next_valence_band_eV": 0.0}, "structure": {"cell": {"a": 11.576, "c": 3.884}, "sites": [["Nb", "4e", 0.1255, 0.6255, 0.204], ["O", "4e", 0.1153, 0.6153, 0.7458], ["Br", "4e", 0.3933, 0.8933, 0.7381], ["Br", "8f", 0.1058, 0.8346, 0.2532]], "relaxed_in": "r²SCAN+rVV10", "starting_structure": "a calculated one from the Materials Project"}, "ground_state": {"method": "r²SCAN+rVV10", "program": "dft", "energy_above_hull_meV_per_atom": 0, "magnetic_order": "none"}, "notes_on_the_results": {"notes": ["Holes, whose edge lies at Γ: 55 mₑ in the ab plane and 0.83 along c, with a harmonic mean of 2.43. Their density-of-states mass, with all bands and valleys, is 6.06 mₑ. Two bands meet at the edge."], "on_the_method": {"known_error": "We have no test on bands as narrow as its electrons', whose masses depend strongly on the functional, and whose real carriers often hop as small polarons, while in our tests the holes' masses of nine semiconductors were 13% off HSE06's."}}, "run_times": {"this_property": ["r²SCAN+rVV10 single point with band energies, 5 runs (20 atoms, 16 k-points): from 11 s (bands at 21 k-points) to 64 s (bands at 320 k-points) on 16 vCPUs (AMD EPYC), summing to 3.5 min.", "r²SCAN+rVV10 single point with band energies (20 atoms, 16 k-points, bands at 4 k-points): 16 s on 4 vCPUs (AMD EPYC).", "BoltzTraP2, band interpolation and Boltzmann transport (20 atoms, 18 bands, 233 irreducible k-points): 10 s on 4 vCPUs (AMD EPYC).", "Together these used 57 vCPU-minutes."]}}